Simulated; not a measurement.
{"formula": "KNaSmTaO5", "space_group": "P4/nmm", "property": "orbital make-up of the electronic states", "method": {"name": "r²SCAN, with Löwdin's projections of the states", "program": "our DFT code", "known_error": "In our tests on 61 crystals, our DFT code and VASP agreed within 0.05 eV on a centre and 1 point on a share nine times in ten, but another choice of orbitals often changes a share by 10 to 60% of itself, and typically moves a centre by 0.1 eV, or by 0.3 for an early metal's d and 0.7 for a metal's p."}, "notes": ["Our DFT code projects the states on free atoms' orbitals, made orthogonal by Löwdin's method, and our own script averages over energy, so counts and shares are approximate.", "A shell's centre is the mean energy of the middle 80% of its filled states, over all its element's atoms, and its marks are the means around their 10% and 90% points. Its count includes its share of the bonds, so a formally empty shell has one too.", "What a shell has below the lowest energy that is counted, as in the 2s bands of N, O and F, is left out, so its count can be short.", "Energies are from the valence-band top, and states are counted down to −12 eV, or −17 for K 3p. A shell may have gaps between its marks, so its centre is a mean and needn't be a level. Weight in a distant band can pull a mark far out, and the centre too.", "The shares of the highest filled and the lowest empty state are means over any states that are degenerate with them. Those within 0.3 eV can differ, since a flatter band nearby can outweigh that state.", "The rest of the states lies in shells that aren't named, such as most elements' outer s, or in no orbital, as between the atoms. Most metals' empty p shells aren't projected on, so their neighbours' counts and shares take in part of that weight.", "The d shell of Sm is wide enough to take in part of the neighbours' states, so its weight in the filled states can be too high.", "These states are calculated without spin–orbit coupling, which would split Ta 5d.", "The remaining notes are on the crystal's structure and ground state.", "Sm is calculated as trivalent, with its 4f electrons held in the core, so their moment and levels are left out. Its PAW file is pslibrary's, regenerated with an added f projector that was set by agreement with VASP.", "Sm's empty 4f level may really lie below the conduction band, and narrow the gap.", "The gap in r²SCAN is usually too narrow, unless a real 4f level lies inside it.", "The ground state's values with spin–orbit coupling are our DFT code's without it, plus the changes that VASP finds in r²SCAN, since our DFT code can't add it with our PAW files that hold 4f electrons in the core."], "values": {"filled_shells": {"K 3p": {"electrons_per_atom": 6.0, "centre_eV": -12.7, "lower_mark_eV": -12.8, "upper_mark_eV": -12.6}, "Sm 5d": {"electrons_per_atom": 1.2, "centre_eV": -2.68, "lower_mark_eV": -3.8, "upper_mark_eV": -1.0}, "Ta 5d": {"electrons_per_atom": 2.5, "centre_eV": -3.36, "lower_mark_eV": -3.8, "upper_mark_eV": -2.7}, "O 2p": {"electrons_per_atom": 5.0, "centre_eV": -2.02, "lower_mark_eV": -3.6, "upper_mark_eV": -0.6}}, "shares_within_0.3_eV_of_the_valence_band_top_percent": {"O 2p": 97, "Sm 5d": 1, "the rest": 2}, "shares_within_0.3_eV_of_the_conduction_band_bottom_percent": {"Sm 5d": 43, "Ta 5d": 17, "O 2p": 15, "the rest": 26}, "shares_of_the_highest_filled_state_percent": {"O 2p": 99, "the rest": 1}, "shares_of_the_lowest_empty_state_percent": {"Sm 5d": 44, "Ta 5d": 18, "O 2p": 14, "the rest": 24}}, "structure": {"origin_choice": 2, "cell": {"a": 5.691, "c": 8.226}, "sites": [["K", "2a", 0.75, 0.25, 0], ["Na", "2c", 0.25, 0.25, 0.2411], ["Sm", "2b", 0.75, 0.25, 0.5], ["Ta", "2c", 0.25, 0.25, 0.7407], ["O", "2c", 0.25, 0.25, 0.9649], ["O", "8j", 0.0187, 0.0187, 0.6693]], "relaxed_in": "r²SCAN", "starting_structure": "a calculated one from the Materials Project"}, "ground_state": {"method": "r²SCAN", "program": "our DFT code", "energy_above_hull_meV_per_atom": 0, "magnetic_order_without_4f_moments": "none"}, "notes_on_the_results": {"notes": ["The highest energy at which K 3p holds most of the states is −12.60 eV, and the next band begins 8.35 eV above that."]}, "run_times": {"this_property": ["Our DFT code, r²SCAN single point with density of states (18 atoms, 75 k-points, 700-point k-mesh for the density of states): 17 s on 16 vCPUs (AMD EPYC)."]}}